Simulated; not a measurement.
{"material": "amorphous Hf₀.₆Zr₀.₄O₂ on monolayer MoS₂", "family": "amorphous insulators on monolayer channels", "design": {"channel": "MoS2", "host": "Hf", "guest": "Zr", "share": 0.4, "nitrogen": 0}, "what": "one cell of amorphous Hf₀.₆Zr₀.₄O₂", "formula": "Hf20Zr13O66", "method": "Quenched from the melt with the learned potential PET-MAD, which also gave the vibrations, and relaxed with its cell in r²SCAN (our DFT code). The gap with vibrations is from one snapshot, so its difference from the gap at rest is noisy. A gap is at Γ. It passes over one filled level for every 20 anions, and up to as many empty ones that are spread over fewer than ten atoms. The optical permittivity is from r²SCAN in VASP.", "check_against_measurements": {"summary": "This method failed its check, against 20 barriers for holes by photoemission on MoS₂ and WS₂ of one or more layers. A change of insulator was 1.31 eV off (root mean square), where 0.5 was allowed and predicting no change gives 1.28. The values were 1.0 eV off, and the worst, one each of TiO₂ and ZnO, 2.5 eV. Three changes of channel on silica were 0.95 eV off, against 0.57. Six conduction edges by internal photoemission were from 0.4 eV too low to 1.4 eV too high. These figures are from before hydrogen was tethered to the anions in the melt. The channel's gap, which the barrier for electrons subtracts, is unchecked, as are the density, the permittivity and the bonds.", "properties": {}}, "caveats": ["By our own rule, a cell is partly crystallised if its cations' strongest Bragg peak is over half a perfect crystal's. Glassy ones have 0.15 to 0.4 of it, and some lie between.", "The hybrid's gaps of these glasses can miss those of real films by about 2 eV either way. Silica's is 9.9 eV against a measured 8.9 (Afanas'ev and Stesmans, 2000)."], "quench_ps": 13.8, "partly_crystallised": false, "density_g_cm3": 7.631, "optical_permittivity_zz": 4.362, "gap_ev": {"r2scan": 4.346, "hse06": 5.437, "dielectric_dependent_pbe0": 6.003, "dielectric_dependent_pbe0_with_vibrations": 5.864}, "cations": {"Hf": {"anions_around": 6.4, "median_bond_angstrom": 2.107}, "Zr": {"anions_around": 6.615, "median_bond_angstrom": 2.118}}, "largest_force_left_ev_angstrom": 0.023, "structure_from_learned_potential": {"lattice_angstrom": [[10.864, 0.0, 0.0], [0.0, 10.864, 0.0], [0.0, 0.0, 10.864]], "sites_fractional": [["Hf", 0.1985, 0.0261, 0.4192], ["O", 0.9328, 0.1658, 0.1207], ["O", 0.6198, 0.9597, 0.5047], ["O", 0.6682, 0.9778, 0.7844], ["Hf", 0.4629, 0.5305, 0.9212], ["Zr", 0.9087, 0.4543, 0.2716], ["Zr", 0.4235, 0.9588, 0.1266], ["Hf", 0.4868, 0.6228, 0.2752], ["O", 0.255, 0.1953, 0.3662], ["O", 0.5875, 0.7726, 0.6838], ["O", 0.8408, 0.0472, 0.6245], ["Hf", 0.1236, 0.3249, 0.8468], ["O", 0.8035, 0.7964, 0.4648], ["O", 0.0646, 0.3673, 0.2354], ["O", 0.4917, 0.4688, 0.7439], ["Zr", 0.9631, 0.7124, 0.4168], ["Hf", 0.7039, 0.4367, 0.751], ["O", 0.8125, 0.0259, 0.3598], ["Hf", 0.7871, 0.1636, 0.7614], ["O", 0.7883, 0.7189, 0.0098], ["O", 0.5024, 0.2685, 0.3232], ["O", 0.8202, 0.0808, 0.9299], ["O", 0.0174, 0.2448, 0.5172], ["O", 0.071, 0.6088, 0.2213], ["O", 0.3613, 0.1425, 0.1269], ["Hf", 0.1963, 0.766, 0.6127], ["O", 0.8341, 0.3072, 0.6394], ["O", 0.0014, 0.6059, 0.9608], ["Zr", 0.7536, 0.8982, 0.9646], ["Hf", 0.6699, 0.8725, 0.33], ["Hf", 0.5122, 0.1044, 0.4452], ["O", 0.0503, 0.0927, 0.3241], ["O", 0.848, 0.5404, 0.7099], ["O", 0.2793, 0.5672, 0.9812], ["Hf", 0.4623, 0.2923, 0.1273], ["Hf", 0.9635, 0.7206, 0.0969], ["O", 0.4275, 0.3379, 0.9389], ["Hf", 0.4428, 0.2741, 0.7506], ["O", 0.0006, 0.1967, 0.8257], ["O", 0.3333, 0.6501, 0.5916], ["Hf", 0.9245, 0.0006, 0.2156], ["O", 0.1549, 0.7713, 0.4255], ["O", 0.136, 0.0602, 0.086], ["O", 0.6543, 0.5034, 0.2843], ["O", 0.3945, 0.779, 0.1762], ["Zr", 0.2614, 0.7587, 0.9199], ["Zr", 0.5103, 0.6309, 0.5783], ["O", 0.625, 0.7294, 0.2019], ["O", 0.0014, 0.8353, 0.2631], ["O", 0.6477, 0.4884, 0.5712], ["O", 0.1754, 0.4311, 0.5072], ["O", 0.1556, 0.3289, 0.0248], ["Zr", 0.0248, 0.0498, 0.9468], ["O", 0.5398, 0.7305, 0.4216], ["O", 0.8168, 0.4285, 0.1077], ["Zr", 0.1638, 0.2065, 0.1928], ["Hf", 0.7001, 0.582, 0.1047], ["O", 0.5329, 0.9966, 0.2872], ["O", 0.1372, 0.9725, 0.833], ["O", 0.1533, 0.7775, 0.0708], ["O", 0.2723, 0.9474, 0.2739], ["O", 0.4443, 0.7129, 0.8819], ["O", 0.143, 0.716, 0.7861], ["O", 0.436, 0.0791, 0.7715], ["O", 0.3482, 0.9221, 0.9585], ["O", 0.6538, 0.5279, 0.917], ["Zr", 0.8546, 0.1716, 0.4749], ["O", 0.3545, 0.042, 0.5273], ["Hf", 0.6274, 0.3803, 0.4192], ["Hf", 0.9593, 0.6594, 0.786], ["O", 0.8514, 0.636, 0.2287], ["Hf", 0.4935, 0.8999, 0.8203], ["O", 0.6603, 0.2042, 0.4956], ["Hf", 0.7393, 0.8805, 0.6341], ["O", 0.4583, 0.4958, 0.4231], ["O", 0.8492, 0.8119, 0.783], ["O", 0.6246, 0.2186, 0.0944], ["Zr", 0.258, 0.0387, 0.7116], ["O", 0.509, 0.5123, 0.1075], ["O", 0.1428, 0.9545, 0.5831], ["Zr", 0.1914, 0.4929, 0.134], ["O", 0.9425, 0.9024, 0.0301], ["O", 0.072, 0.4623, 0.7454], ["O", 0.9349, 0.5285, 0.444], ["O", 0.3033, 0.3657, 0.217], ["O", 0.6233, 0.2514, 0.7497], ["O", 0.7562, 0.9273, 0.163], ["O", 0.572, 0.9204, 0.9973], ["Hf", 0.0004, 0.4146, 0.58], ["O", 0.8, 0.323, 0.8759], ["O", 0.8086, 0.3231, 0.3591], ["Hf", 0.3182, 0.3641, 0.4272], ["O", 0.3281, 0.8623, 0.7252], ["O", 0.2977, 0.5942, 0.2612], ["Zr", 0.2164, 0.7658, 0.2468], ["O", 0.423, 0.2801, 0.5607], ["O", 0.2517, 0.2329, 0.7559], ["Zr", 0.7908, 0.2549, 0.0436], ["O", 0.0142, 0.7017, 0.5985]]}, "structure_after_r2scan": {"lattice_angstrom": [[11.173, 0.306, 0.365], [0.306, 10.454, -0.065], [0.365, -0.065, 10.848]], "sites_fractional": [["Hf", 0.1555, 0.0748, 0.4557], ["O", 0.8956, 0.1435, 0.1159], ["O", 0.6097, 0.9544, 0.5058], ["O", 0.6561, 0.9891, 0.7627], ["Hf", 0.4689, 0.5366, 0.9223], ["Zr", 0.9204, 0.4425, 0.2584], ["Zr", 0.4658, 0.9504, 0.1183], ["Hf", 0.4794, 0.6316, 0.2687], ["O", 0.2399, 0.2189, 0.3739], ["O", 0.5851, 0.7666, 0.679], ["O", 0.8355, 0.031, 0.6038], ["Hf", 0.1249, 0.3715, 0.8912], ["O", 0.8049, 0.7823, 0.4553], ["O", 0.0743, 0.3462, 0.2244], ["O", 0.4916, 0.4838, 0.7385], ["Zr", 0.9743, 0.6945, 0.4189], ["Hf", 0.6971, 0.4379, 0.7317], ["O", 0.7868, 0.0192, 0.3508], ["Hf", 0.7584, 0.1475, 0.7415], ["O", 0.844, 0.6846, 0.9743], ["O", 0.5032, 0.2664, 0.3207], ["O", 0.8342, 0.0665, 0.8975], ["O", 0.0362, 0.2202, 0.5409], ["O", 0.0621, 0.594, 0.2508], ["O", 0.3855, 0.1352, 0.1275], ["Hf", 0.1812, 0.7693, 0.6227], ["O", 0.8269, 0.2963, 0.619], ["O", 0.0535, 0.5329, 0.0122], ["Zr", 0.7789, 0.8857, 0.953], ["Hf", 0.6724, 0.8629, 0.3266], ["Hf", 0.5044, 0.1076, 0.4489], ["O", 0.002, 0.082, 0.3574], ["O", 0.844, 0.5366, 0.7004], ["O", 0.2878, 0.5686, 0.9707], ["Hf", 0.4728, 0.2997, 0.1224], ["Hf", 0.9809, 0.7026, 0.0998], ["O", 0.4472, 0.339, 0.9357], ["Hf", 0.4331, 0.2867, 0.7486], ["O", 0.0039, 0.2492, 0.9129], ["O", 0.326, 0.6541, 0.5933], ["Hf", 0.9176, 0.992, 0.2192], ["O", 0.1458, 0.7667, 0.4358], ["O", 0.1104, 0.0624, 0.1122], ["O", 0.65, 0.5029, 0.2656], ["O", 0.3905, 0.8047, 0.2006], ["Zr", 0.2617, 0.7754, 0.9152], ["Zr", 0.5017, 0.6328, 0.5733], ["O", 0.6148, 0.7356, 0.1768], ["O", 0.0034, 0.8231, 0.262], ["O", 0.6458, 0.4906, 0.5551], ["O", 0.164, 0.4426, 0.5108], ["O", 0.2171, 0.3212, 0.0373], ["Zr", 0.0243, 0.0619, 0.96], ["O", 0.5455, 0.7311, 0.4132], ["O", 0.8257, 0.4206, 0.0963], ["Zr", 0.2058, 0.1943, 0.189], ["Hf", 0.7078, 0.5787, 0.0946], ["O", 0.5362, 0.9944, 0.2891], ["O", 0.1569, 0.9845, 0.858], ["O", 0.1628, 0.7583, 0.0818], ["O", 0.2282, 0.9854, 0.2991], ["O", 0.4422, 0.7199, 0.8789], ["O", 0.1229, 0.7257, 0.8043], ["O", 0.4326, 0.0865, 0.7674], ["O", 0.3624, 0.9266, 0.9714], ["O", 0.6566, 0.535, 0.91], ["Zr", 0.852, 0.1643, 0.4629], ["O", 0.3351, 0.0608, 0.533], ["Hf", 0.6277, 0.3775, 0.4038], ["Hf", 0.9494, 0.6503, 0.7851], ["O", 0.8478, 0.6301, 0.2133], ["Hf", 0.4961, 0.9008, 0.8144], ["O", 0.6545, 0.2007, 0.4841], ["Hf", 0.7326, 0.8702, 0.6183], ["O", 0.4584, 0.505, 0.4182], ["O", 0.8329, 0.8096, 0.7729], ["O", 0.6327, 0.2184, 0.0825], ["Zr", 0.263, 0.0544, 0.718], ["O", 0.5073, 0.5112, 0.1059], ["O", 0.1392, 0.9621, 0.6088], ["Zr", 0.2015, 0.5023, 0.14], ["O", 0.9567, 0.8893, 0.0213], ["O", 0.0548, 0.4717, 0.7519], ["O", 0.9329, 0.509, 0.4427], ["O", 0.3185, 0.3759, 0.2273], ["O", 0.6091, 0.2569, 0.7261], ["O", 0.7693, 0.8987, 0.1542], ["O", 0.595, 0.907, 0.9771], ["Hf", 0.9991, 0.4063, 0.587], ["O", 0.7801, 0.3098, 0.8468], ["O", 0.8112, 0.3197, 0.3493], ["Hf", 0.3158, 0.3815, 0.4279], ["O", 0.3276, 0.8643, 0.7332], ["O", 0.2946, 0.6127, 0.2628], ["Zr", 0.2086, 0.8003, 0.2591], ["O", 0.4154, 0.2924, 0.5585], ["O", 0.2451, 0.258, 0.7746], ["Zr", 0.794, 0.2551, 0.0191], ["O", 0.0091, 0.6957, 0.6072]]}, "run_times": ["r²SCAN and HSE06 on the channel in our DFT code, 2 runs (3 to 12 atoms): 8 to 30 s each on 16 vCPUs (AMD EPYC, Intel Xeon).", "melt, quench and vibrations of the glass with PET-MAD, 6 runs (99 atoms): 1,323 to 3,395 s each on 4 vCPUs (AMD EPYC, Intel Xeon).", "r²SCAN relaxation of the glass in our DFT code, 6 runs (99 atoms): 97 to 280 s each on 16 vCPUs (AMD EPYC, Intel Xeon).", "levels of the glass in our DFT code, once with HSE06 and twice with dielectric-dependent PBE0, 6 runs (99 atoms): 339 to 911 s each on 16 vCPUs (AMD EPYC, Intel Xeon).", "melt and quench of the film with PET-MAD, 16 runs (117 atoms): 685 to 2,008 s each on 4 vCPUs (AMD EPYC, Intel Xeon).", "relaxation of the sheet on the film with PET-MAD and D3, 16 runs (153 atoms): 316 to 652 s each on 4 vCPUs (AMD EPYC, Intel Xeon).", "r²SCAN+rVV10 relaxation of the stack in our DFT code, 16 runs (153 atoms): 73 to 204 s each on 16 vCPUs (AMD EPYC, Intel Xeon)."]}